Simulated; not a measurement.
{"title": "On amorphous HfF₄, one Hf atom takes 2 py", "sort": "ligand addition", "process": "A model of a step in thermal atomic layer etching. Materials and reagents are varied systematically, so this pair needn't be a known or workable etch.", "surface": "amorphous HfF₄. The reacting atom is one of the top Hf atoms, chosen for its low coordination. It starts with 6 F as neighbours, of which 2 F are terminal.", "notation": "Each energy is that of its equation's right side less the left, so it's negative where energy is released. What isn't in square brackets is a gas. py is pyridine.", "series": [{"series": "On fluorides and fluorinated surfaces, a metal atom takes 2 py", "what_changes": "the surface", "here": "amorphous HfF₄"}, {"series": "On surfaces of HfF₄, a metal atom takes 2 py", "what_changes": "the face or the site", "here": "amorphous HfF₄"}, {"series": "On amorphous HfF₄, one Hf atom takes 2 of a neutral base", "what_changes": "the ligand", "here": "py"}, {"series": "On amorphous HfF₄, one Hf atom takes one py after another", "what_changes": "their number", "here": 2}], "method": {"slab": "The slab is the lowest of 16 melts that were quenched within about 25 ps by the learned potential PET-MAD with D3(BJ). Both its sides were relaxed in r²SCAN+rVV10 before its lowest atoms were held. For this record DFT relaxed all but the 41 held atoms of the slab's 105 (Hf₂₁F₈₄), in a periodic cell of 11.80 by 11.80 Å at 90° (1.39 nm²) that is 30 Å high.", "dft": "Plane-wave PAW DFT in our DFT code, with a cutoff of 570 eV (around which the plane waves fade out), the Γ point alone, Gaussian smearing of 0.02 eV and a dipole correction. Each gas is one molecule in a box, at the same cutoff. Structures were converged on r²SCAN+rVV10's own forces, to 0.03 eV/Å unless a doubt says otherwise, by our optimiser, in which a learned potential only chooses the next point. Each energy is then a single point with a search for lower electronic states, magnetic ones included. The values in HSE06-D3(BJ), rev-vdW-DF2, RPBE and ωB97M-V are such single points on r²SCAN+rVV10's structures, and not those methods' own minima or saddles. RPBE has no dispersion term, so can put a state that dispersion binds, as it does a large adsorbed molecule, far too high.", "search": "Each changed surface was searched with the potential PET-MAD-S 1.6, learned from r²SCAN without spin, with D3(BJ) added, in 144 to 480 relaxations from random starts, short hot dynamics, ligands placed anew and hops of anions. Only forms in which every ligand is whole and bonded to the reacting atom, and no other metal atom has moved by over 1.6 Å, were counted. Those counts include a deeper search, from new starts and with more moves of anions, for the surface with 2 py on its Hf atom and the surface without its Hf atom and 4 F. Molecules' shapes and spins were searched with the learned potential OrbMol-v2. DFT relaxed the lowest one or few of each, and its own lowest is given. A lower form may exist."}, "known_errors": ["This sort of step hasn't been checked against measurements on surfaces.", "A search with twice the effort and another seed led DFT to a form of one of the changed surfaces over 0.1 eV lower in 11 of 46 repeated cases (by up to 1.33 eV). Those repeats were made without any deeper search. On halides, slabs with 1.5 to 2.1 times the atoms changed 12 cases' energies by 0.076 eV on average (2.1% of their mean size), and by at most 0.22. VASP, on the same structures and where it found the same total moments, changed 26 cases' energies by 0.035 eV on average (1.3% of their mean size), and by at most 0.18. A finer k-mesh changed 24 cases' energies by 0.007 eV on average (0.2% of their mean size), and by at most 0.08.", "With two or more ligands on the atom, one search alone can miss a far lower form. ", "Molecules and crystals passed our check of the changes between like cases, against measured or tabulated enthalpies, which include the vibrations that these energies lack. r²SCAN+rVV10's mean errors, with their shares of the enthalpies' mean size, were 0.17 eV (5%) for 19 sublimations of halides, 0.10 eV (9%) for 13 gaseous dimers and adducts, 0.31 eV (33%) for 9 gas reactions that each exchange two to four F for Cl (half of it from InF₃ alone) and 0.33 eV (35%) for 4 reactions that form gaseous acetylacetonates. In the first two groups its values mostly lie above the enthalpies. On r²SCAN+rVV10's structures the four shares were 4, 8, 50 and 52% in HSE06-D3(BJ); 11, 10, 39 and 46% in rev-vdW-DF2; 43, 42, 41 and 53% in RPBE; 4, 5, 35 and 24% in ωB97M-V.", "Energies are electronic ones, extrapolated to no smearing, with no zero-point, thermal or entropy terms and no spin–orbit coupling. They hold for this slab and coverage, and the slab's size wasn't varied for this case.", "These are differences between minima. No barrier was calculated, nor any decomposition of the ligands, and each gas is the one written molecule, though some would condense or form larger ones."], "doubts": ["An amorphous surface has many unlike sites, and this is one site of one small model."], "values": [{"quantity": "energy to take up the last ligand", "definition": "[the surface with 1 py on its Hf atom] + pyridine → [the surface with 2 py on its Hf atom]", "eV": {"r²SCAN+rVV10": -1.03, "HSE06-D3(BJ)": -0.96, "rev-vdW-DF2": -0.84, "RPBE": 0.22, "ωB97M-V": -1.05}, "agreement": "The 4 methods with dispersion agree on the sign, and span 0.21 eV, or 20% of r²SCAN+rVV10's value. RPBE, without dispersion, has the opposite sign to r²SCAN+rVV10."}, {"quantity": "energy for the atom to leave with its ligands", "definition": "[the surface with 2 py on its Hf atom] → [the surface without its Hf atom and 4 F] + HfF₄(py)₂", "eV": {"r²SCAN+rVV10": 3.6, "HSE06-D3(BJ)": 3.33, "rev-vdW-DF2": 2.68, "RPBE": 0.08, "ωB97M-V": 3.66}, "agreement": "The 4 methods with dispersion agree on the sign, and span 0.98 eV, or 27% of r²SCAN+rVV10's value. RPBE, without dispersion, has the same sign as r²SCAN+rVV10."}, {"quantity": "energy for the atom to leave as its plain halide", "definition": "[the starting surface] → [the surface without its Hf atom and 4 F] + HfF₄", "eV": {"r²SCAN+rVV10": 3.0, "HSE06-D3(BJ)": 2.72, "rev-vdW-DF2": 2.23, "ωB97M-V": 3.05}}, {"quantity": "energy of the whole removal from this site", "definition": "[the starting surface] + 2 pyridine → [the surface without its Hf atom and 4 F] + HfF₄(py)₂", "eV": {"r²SCAN+rVV10": 0.72, "HSE06-D3(BJ)": 0.6, "rev-vdW-DF2": 0.22, "RPBE": -0.46, "ωB97M-V": 0.77}, "agreement": "The 4 methods with dispersion agree on the sign, and span 0.55 eV, or 76% of r²SCAN+rVV10's value. RPBE, without dispersion, has the opposite sign to r²SCAN+rVV10."}], "notes": ["In the search for the surface with 2 py on its Hf atom, the learned potential met a form 0.33 eV below its own lowest, in which a ligand was no longer bonded to the reacting atom, and which DFT didn't calculate. That form was passed over, so the state may be metastable."], "states": {"about": "All of these are r²SCAN+rVV10's, unless a key names another method. An atom's number is its place in the cell, and a bonded neighbour is any atom within about 1.3 times the sum of the covalent radii. A slab's gap and edges are those of the whole thin slab at its k-points, surface states and underside included, so they aren't the material's own. Where a molecule has no bound empty level, its LUMO is a state of its box. The dipole is the whole cell's, and is positive where its positive end is on top. Numbers differ from state to state. Positions are those of the reacting atom, its ligands and their bonded neighbours, or of the atoms around a vacancy, with the vacuum along +z.", "each": [{"state": "the starting surface", "formula": "Hf₂₁F₈₄", "bonded_neighbours_Å": {"Hf101": "F58 1.88, F29 1.88, F81 2.06, F43 2.08, F40 2.08, F64 2.14"}, "bonds_that_tie_it_to_the_surface_Å": {"Hf101": [2.06, 2.08, 2.08, 2.14]}, "bader_charges_e": {"Hf101": 2.89}, "gap_eV": {"r²SCAN+rVV10": 6.51, "HSE06-D3(BJ)": 8.09}, "band_edges_from_the_vacuum_eV": {"r²SCAN+rVV10": {"highest_filled": -10.42, "lowest_empty": -3.9}, "HSE06-D3(BJ)": {"highest_filled": -11.54, "lowest_empty": -3.45}}, "dipole_e_Å": 0.31, "positions_Å": "F29 11.54 6.23 16.30; F40 10.16 8.56 15.70; F43 10.86 7.35 13.63; F58 8.60 5.91 16.45; F64 8.46 6.97 13.86; F81 10.44 4.86 14.20; Hf101 9.96 6.53 15.32"}, {"state": "the surface with 1 py on its Hf atom", "formula": "Hf₂₁C₅H₅NF₈₄", "other_starts_relaxed_by_dft_lie_higher_by_eV": [0.15, 0.16, 0.24], "bonded_neighbours_Å": {"Hf101": "F29 1.90, F58 1.91, F43 2.10, F64 2.13, F81 2.15, F40 2.21, N106 2.30"}, "bonds_that_tie_it_to_the_surface_Å": {"Hf101": [2.1, 2.13, 2.15, 2.21]}, "ligands'_bonds_to_metal_atoms_Å": ["py: N106–Hf101 2.30"], "rise_from_its_starting_place_Å": 0.01, "bader_charges_e": {"Hf101": 2.87, "N106": -1.37, "sum over the ligands": 0.16}, "gap_eV": {"r²SCAN+rVV10": 4.67, "HSE06-D3(BJ)": 5.47}, "dipole_e_Å": 1.32}, {"state": "the surface with 2 py on its Hf atom", "formula": "Hf₂₁C₁₀H₁₀N₂F₈₄", "other_starts_relaxed_by_dft_lie_higher_by_eV": [0.0, 0.07, 0.1], "bonded_neighbours_Å": {"Hf101": "F29 1.95, F58 1.96, F81 2.12, F43 2.13, F64 2.21, F40 2.30, N117 2.29, N106 2.41"}, "bonds_that_tie_it_to_the_surface_Å": {"Hf101": [2.12, 2.13, 2.21, 2.3]}, "ligands'_bonds_to_metal_atoms_Å": ["py: N106–Hf101 2.41", "py: N117–Hf101 2.29"], "rise_from_its_starting_place_Å": 0.06, "bader_charges_e": {"Hf101": 2.85, "N106": -1.33, "N117": -1.37, "sum over the ligands": 0.28}, "gap_eV": {"r²SCAN+rVV10": 4.24, "HSE06-D3(BJ)": 5.03}, "band_edges_from_the_vacuum_eV": {"r²SCAN+rVV10": {"highest_filled": -6.65, "lowest_empty": -2.41}, "HSE06-D3(BJ)": {"highest_filled": -7.06, "lowest_empty": -2.03}}, "dipole_e_Å": 1.77, "positions_Å": "F29 11.55 6.68 16.29; F40 10.04 8.60 15.54; F43 10.94 7.15 13.73; F58 8.35 5.08 15.28; F64 8.51 7.16 13.84; F81 10.71 4.78 14.19; Hf101 9.87 6.31 15.38; N106 10.36 4.46 16.84; C107 9.40 3.75 17.43; C108 9.66 2.58 18.13; C109 10.97 2.12 18.22; C110 11.97 2.87 17.61; C111 11.63 4.03 16.94; H112 8.39 4.10 17.30; H113 8.83 2.04 18.57; H114 11.20 1.20 18.73; H115 13.00 2.55 17.64; H116 12.38 4.64 16.46; N117 8.74 7.00 17.25; C118 7.43 6.76 17.40; C119 6.72 7.21 18.50; C120 7.40 7.91 19.49; C121 8.76 8.15 19.34; C122 9.40 7.68 18.20; H123 6.95 6.21 16.60; H124 5.66 7.01 18.56; H125 6.87 8.27 20.36; H126 9.33 8.69 20.08; H127 10.46 7.85 18.03"}, {"state": "pyridine", "formula": "C₅H₅N", "bader_charges_e": {"N1": -1.24}}, {"state": "the surface without its Hf atom and 4 F", "formula": "Hf₂₀F₈₀", "other_starts_relaxed_by_dft_lie_higher_by_eV": [0.06, 0.06, 0.12, 0.28], "bonded_neighbours_Å": {"F39": "Hf86 2.06, Hf93 2.19", "F60": "Hf91 1.89", "Hf86": "F40 1.87, F39 2.06, F75 2.07, F38 2.09, F29 2.10, F41 2.11, F4 2.19", "Hf85": "F17 2.03, F23 2.03, F69 2.04, F49 2.05, F10 2.07, F77 2.08, F63 2.14", "Hf91": "F60 1.89, F30 1.95, F72 2.06, F28 2.10, F66 2.12, F59 2.15, F26 2.18", "F54": "Hf88 1.89", "F77": "Hf85 2.08, Hf99 2.17", "Hf88": "F34 1.89, F54 1.89, F79 2.11, F19 2.13, F64 2.19, F72 2.19, F8 2.30"}, "gap_eV": {"r²SCAN+rVV10": 6.17, "HSE06-D3(BJ)": 7.77}, "dipole_e_Å": 0.2, "positions_Å": "F39 10.83 -3.71 14.05; F54 17.35 -6.09 15.37; F60 8.37 -4.95 13.74; F77 12.93 -8.37 13.70; Hf85 11.38 -7.84 12.42; Hf86 11.46 -1.85 14.67; Hf88 15.67 -5.58 14.66; Hf91 7.07 -4.49 12.45"}, {"state": "HfF₄(py)₂", "formula": "HfC₁₀H₁₀N₂F₄", "other_starts_relaxed_by_dft_lie_higher_by_eV": [0.0], "bonded_neighbours_Å": {"Hf1": "F4 1.91, F5 1.92, F3 1.96, F2 1.96, N6 2.41, N17 2.41"}, "bader_charges_e": {"Hf1": 2.8, "F2": -0.76, "F3": -0.76, "F4": -0.73, "F5": -0.73, "N6": -1.34, "N17": -1.34}, "homo_lumo_gap_eV": {"r²SCAN+rVV10": 4.81, "HSE06-D3(BJ)": 5.58}, "positions_Å": "Hf1 7.30 8.53 9.79; F2 8.08 9.11 11.49; F3 7.31 8.40 7.84; F4 7.07 6.67 10.18; F5 5.55 9.26 10.04; N6 9.63 8.04 9.39; C7 10.57 8.30 10.31; C8 11.90 7.96 10.12; C9 12.27 7.33 8.94; C10 11.30 7.06 7.99; C11 9.99 7.43 8.25; H12 10.22 8.78 11.21; H13 12.63 8.19 10.89; H14 13.31 7.05 8.77; H15 11.54 6.56 7.06; H16 9.19 7.25 7.54; N17 8.01 10.76 9.21; C18 8.14 11.15 7.93; C19 8.47 12.45 7.58; C20 8.67 13.39 8.58; C21 8.53 12.99 9.91; C22 8.20 11.67 10.18; H23 7.96 10.38 7.20; H24 8.56 12.71 6.54; H25 8.92 14.41 8.34; H26 8.67 13.69 10.72; H27 8.09 11.31 11.19"}, {"state": "HfF₄", "formula": "HfF₄", "bonded_neighbours_Å": {"Hf1": "F5 1.89, F2 1.89, F4 1.89, F3 1.89"}, "bader_charges_e": {"Hf1": 2.78, "F5": -0.69}}]}, "run_times": ["r²SCAN+rVV10 relaxation in our DFT code, with the learned potential PET-MAD choosing the steps, 19 runs (100 to 127 atoms): 50 to 345 s each on 16 vCPUs (AMD EPYC, Intel Xeon).", "r²SCAN+rVV10 single point in our DFT code, with a search for lower electronic states, 19 runs (100 to 127 atoms): 89 to 973 s each on 16 vCPUs (AMD EPYC, Intel Xeon).", "search for low forms with the learned potential PET-MAD and D3(BJ), 7 runs (100 to 127 atoms): 1,442 to 4,036 s each on 16 vCPUs (AMD EPYC, Intel Xeon).", "search for low forms with the learned potential PET-MAD and D3(BJ) (105 atoms): 1,984 s on 32 vCPUs (AMD EPYC).", "rev-vdW-DF2 single point in our DFT code, with a search for lower electronic states, 5 runs (100 to 127 atoms): 50 to 147 s each on 16 vCPUs (AMD EPYC, AMD EPYC 9755, Intel Xeon).", "RPBE single point in our DFT code, with a search for lower electronic states, 5 runs (100 to 127 atoms): 32 to 88 s each on 16 vCPUs (AMD EPYC, Intel Xeon).", "HSE06-D3(BJ) single point in our DFT code, with a search for lower electronic states (105 atoms): 20 s on one H200.", "ωB97M-V single point in our DFT code, with a search for lower electronic states (105 atoms): 47 s on one H200.", "HSE06-D3(BJ) single point in our DFT code, with a search for lower electronic states, 4 runs (100 to 127 atoms): 563 to 877 s each on 16 vCPUs (AMD EPYC, Intel Xeon).", "ωB97M-V single point in our DFT code, with a search for lower electronic states, 4 runs (100 to 127 atoms): 2,640 to 3,282 s each on 16 vCPUs (AMD EPYC, Intel Xeon).", "search for a molecule's low forms with the learned potential OrbMol-v2, 3 runs (5 to 27 atoms): 16 to 78 s each on 8 vCPUs (Intel Xeon).", "r²SCAN+rVV10 relaxation of a molecule in our DFT code, with the learned potential OrbMol-v2 choosing the steps, 4 runs (5 to 27 atoms): 21 to 208 s each on 16 vCPUs (AMD EPYC).", "r²SCAN+rVV10 single point of a molecule in our DFT code, with a search for lower electronic states, 2 runs (5 to 11 atoms): 57 to 74 s each on 8 vCPUs (AMD EPYC).", "rev-vdW-DF2 single point of a molecule in our DFT code, with a search for lower electronic states, 2 runs (5 to 11 atoms): 22 to 30 s each on 8 vCPUs (AMD EPYC).", "RPBE single point of a molecule in our DFT code, with a search for lower electronic states, 2 runs (5 to 11 atoms): 11 to 16 s each on 8 vCPUs (AMD EPYC).", "HSE06-D3(BJ) single point of a molecule in our DFT code, with a search for lower electronic states (11 atoms): 37 s on 8 vCPUs (AMD EPYC).", "ωB97M-V single point of a molecule in our DFT code, with a search for lower electronic states (11 atoms): 92 s on 8 vCPUs (AMD EPYC).", "r²SCAN+rVV10 single point of a molecule in our DFT code, with a search for lower electronic states, 2 runs (27 atoms): 209 to 241 s each on 16 vCPUs (AMD EPYC 9755).", "rev-vdW-DF2 single point of a molecule in our DFT code, with a search for lower electronic states (27 atoms): 115 s on 16 vCPUs (Intel Xeon).", "RPBE single point of a molecule in our DFT code, with a search for lower electronic states (27 atoms): 23 s on 16 vCPUs (AMD EPYC).", "HSE06-D3(BJ) single point of a molecule in our DFT code, with a search for lower electronic states (27 atoms): 235 s on 16 vCPUs (Intel Xeon).", "ωB97M-V single point of a molecule in our DFT code, with a search for lower electronic states (27 atoms): 260 s on 16 vCPUs (AMD EPYC).", "HSE06-D3(BJ) single point of a molecule in our DFT code, with a search for lower electronic states (5 atoms): 11 s on one H200.", "ωB97M-V single point of a molecule in our DFT code, with a search for lower electronic states (5 atoms): 17 s on one H100."]}